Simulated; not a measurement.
{"material": "amorphous SiO₂/largely crystalline HfO₂ with an oxide layer of 75% V and 25% Zr", "family": "dipole layers between amorphous silica and largely crystalline hafnia", "design": {"dopant": "Zr", "codopant": "V", "share": 75}, "added_cations_1e14_per_cm2": {"V": 5.44, "Zr": 1.81}, "method": "Learned potentials made this structure. NEP89 quenched the two films, and PET-MAD relaxed them, and then, with every mass set to 25 u, melted the middle of the stack at 5000 K, held it at 3200 K for 4.5 ps, cooled it to 1400 K in 9 ps and then to 100 K, and relaxed it. r²SCAN at 500 eV (PAW, Γ point, dipole correction) then relaxed it for up to 12 steps, towards 0.12 eV/Å. Atoms tagged 0 stayed where the potentials put them, and those tagged 2 moved as one body. The undoped stacks' and crystalline oxides' values were calculated beforehand in the DFT code, with the same PAW files. A threshold shift is the vacuum step of a blank, which is the same stack with a layer of HfO₂, less this stack's.", "check_against_measurements": "This method missed its check: for six elements, differences between mean shifts were 0.32 V off, where 0.25 was allowed and predicting no change gives 0.44. That supports a large change's direction, and not its size. The other quantities are unchecked. No measured shift was compared for V. No measured shift was compared for Zr.", "limits": "There is no silicon channel, gate metal or fixed charge, and the layer was put at the interface by hand. The potentials have no explicit long-range electrostatics. PET-MAD's energies favour large dipoles more than r²SCAN's do, so it probably exaggerates differences between layers. The slab's free faces can set its gap. The melt's height is fixed by an assumed volume for each oxide, which the added thickness mostly repeats.", "note": "This is one small glass. Its step scatters from glass to glass by 0.6 to 1.2 V, depending on the layer, so only the mean of many is a prediction. A state's shares are as the DFT code divides it among the atoms, and another division would give other shares.", "zero_of_the_shifts": "The blank only adds HfO₂ to HfO₂, which should shift nothing, yet its vacuum step lies 0.26 ± 0.05 V from that of the stack with no layer, for an unknown cause. So the zero of these shifts is unsure by about that much, and those from the blank were mostly more negative than the measured ones. This layer's mean shift is negative from the blank and positive from the stack with no layer, so the calculation doesn't show which way it moves a threshold.", "threshold_shift_of_all_cells_V": {"mean": -0.141, "standard_error": 0.065, "cells": 125, "mean_from_the_stack_with_no_layer": 0.126}, "r2SCAN": {"vacuum_step_hafnia_less_silica_eV": -1.159, "slab_gap_eV": 1.843, "highest_filled_state_shares": {"O": 0.95, "Si": 0.0, "Hf": 0.05, "V": 0.0, "Zr": 0.0}, "lowest_empty_state_shares": {"O": 0.27, "Si": 0.0, "Hf": 0.03, "V": 0.7, "Zr": 0.0}, "threshold_shift_V": 0.19, "largest_force_left_eV_per_angstrom": 0.131, "dopants": {"V": {"effective_coordination_number": 4.17, "oxygen_bond_angstrom": 1.741, "share_of_its_oxygens_on_Si": 0.12, "share_of_its_oxygens_on_Hf": 0.68}, "Zr": {"effective_coordination_number": 5.21, "oxygen_bond_angstrom": 2.058, "share_of_its_oxygens_on_Si": 0.18, "share_of_its_oxygens_on_Hf": 0.55}}, "Si_O_Si_bridges": 44, "oxygens_on_one_Si": 8, "O_O_bonds": 0}, "structure_from_the_learned_potentials": {"cell_angstrom": [10.5, 10.5, 30.0], "elements": "O O O Si O O Si O O Si Si Si O O Si Si O Si O Si O Si Si Si O O Si O Si O O O Si Si O O Si O O Si O O Si O O O O O O O O O O Si O Si Si O O Si O O O O O O O O Si O O O O Hf Hf O O O O O O O O Hf Hf O O Hf O O O Hf O O O O Hf Hf O O O O Hf O Hf O O O Hf O Hf Hf O O O O O Hf Hf Hf O O O Hf Hf O O Hf O Hf O O O Hf O Hf O O O O Hf O Hf O V O V O Zr O O O V O O V O O O O O V O O O V Zr O O O O", "tags": "011011110011110001000010000011011101011110111101000011001110011110001010212112212221211212111111112222111222212212111221122122111222221121122211111111111111111111111111111", "positions_angstrom": [[9.99, 1.163, 5.406], [6.642, 1.043, 11.131], [2.383, 10.303, 14.315], [6.334, 0.602, 7.196], [10.2, 8.455, 9.37], [7.285, 5.304, 12.742], [6.108, 4.362, 13.307], [0.59, 9.769, 11.31], [8.33, 4.993, 7.899], [7.31, 4.896, 9.163], [0.243, 1.685, 9.27], [4.492, 8.434, 9.98], [8.22, 9.434, 10.785], [0.071, 2.879, 10.331], [10.016, 8.405, 7.787], [2.273, 7.023, 7.016], [2.165, 5.665, 6.118], [8.051, 5.121, 11.362], [5.89, 4.426, 8.482], [10.462, 2.546, 6.195], [2.137, 4.033, 8.187], [7.879, 7.685, 5.973], [3.924, 5.941, 11.713], [8.198, 4.75, 6.282], [9.816, 9.944, 7.286], [5.176, 10.099, 6.644], [4.969, 8.501, 6.866], [7.59, 0.715, 6.177], [6.266, 1.283, 12.687], [7.546, 6.18, 10.175], [8.616, 7.689, 7.41], [4.78, 4.94, 12.625], [0.317, 4.26, 11.102], [9.762, 9.682, 10.344], [2.608, 6.528, 8.541], [7.696, 3.841, 10.364], [9.007, 10.452, 5.961], [7.079, 10.12, 15.915], [3.246, 4.98, 10.578], [6.909, 10.243, 10.201], [2.803, 0.639, 11.843], [3.49, 7.952, 6.421], [3.476, 7.159, 14.426], [8.04, 3.284, 18.826], [9.586, 0.634, 9.653], [4.908, 0.629, 13.366], [8.546, 9.016, 5.209], [9.577, 4.996, 11.806], [6.987, 0.029, 8.561], [0.841, 7.789, 7.065], [8.214, 6.169, 5.439], [1.482, 3.083, 5.834], [4.638, 7.056, 10.796], [3.24, 0.815, 13.398], [6.249, 7.796, 6.128], [5.566, 3.624, 7.083], [2.244, 5.19, 9.333], [4.527, 8.389, 14.605], [1.647, 0.859, 9.486], [2.477, 4.132, 6.602], [10.492, 2.224, 7.778], [6.214, 2.863, 12.804], [5.605, 9.397, 10.599], [3.013, 9.135, 10.128], [3.135, 6.773, 12.866], [5.664, 2.043, 7.396], [4.088, 3.887, 6.455], [4.992, 8.235, 8.455], [2.037, 10.318, 10.698], [6.736, 4.058, 6.035], [0.794, 5.34, 10.002], [9.41, 3.754, 5.852], [3.566, 0.43, 22.777], [9.066, 0.476, 20.645], [2.154, 5.687, 23.262], [2.045, 7.536, 15.05], [2.311, 9.004, 21.166], [8.774, 2.189, 24.742], [8.776, 9.184, 24.743], [2.383, 0.266, 19.329], [1.038, 0.438, 22.977], [6.29, 3.939, 22.977], [0.716, 9.188, 24.789], [5.152, 4.766, 16.392], [10.07, 0.437, 24.369], [0.247, 2.632, 14.337], [10.048, 4.586, 18.845], [2.154, 9.187, 23.262], [6.268, 4.345, 14.902], [8.775, 5.689, 24.744], [10.252, 2.312, 20.668], [9.082, 3.97, 20.571], [3.5, 2.38, 18.829], [10.112, 9.22, 20.904], [7.59, 5.542, 20.939], [5.774, 2.761, 17.461], [5.201, 9.536, 16.044], [6.431, 2.172, 19.518], [8.818, 7.432, 22.785], [3.524, 9.185, 24.735], [8.818, 0.433, 22.786], [0.716, 2.188, 24.79], [9.431, 3.407, 17.245], [5.05, 6.696, 20.201], [1.076, 5.814, 19.438], [6.29, 0.44, 22.977], [3.565, 3.934, 22.779], [1.037, 3.937, 22.974], [4.818, 7.437, 24.364], [10.212, 5.741, 21.021], [7.406, 9.188, 23.27], [2.152, 2.188, 23.262], [0.602, 2.482, 17.469], [5.964, 2.188, 24.79], [2.683, 5.855, 21.094], [10.206, 7.526, 15.604], [7.707, 2.228, 21.143], [4.817, 0.436, 24.362], [10.07, 3.937, 24.368], [1.266, 2.008, 19.271], [4.982, 2.157, 21.026], [1.039, 7.437, 22.976], [6.291, 7.439, 22.979], [3.657, 3.772, 20.674], [4.818, 3.937, 24.363], [5.964, 5.687, 24.791], [5.238, 0.494, 19.146], [6.37, 9.258, 19.4], [1.98, 4.018, 19.553], [7.404, 2.188, 23.269], [3.523, 2.186, 24.732], [3.525, 5.689, 24.734], [0.718, 5.686, 24.789], [10.07, 7.436, 24.368], [9.721, 4.972, 16.065], [9.028, 7.485, 20.663], [3.567, 7.433, 22.777], [1.328, 6.02, 17.349], [2.449, 2.116, 21.178], [8.815, 3.936, 22.786], [7.405, 5.688, 23.271], [5.964, 9.19, 24.79], [3.841, 0.504, 20.657], [7.597, 9.195, 21.15], [4.184, 2.154, 17.28], [1.405, 3.966, 12.246], [1.546, 3.446, 13.917], [7.471, 7.428, 19.298], [0.974, 9.247, 15.388], [7.646, 0.397, 19.205], [4.136, 6.016, 15.367], [2.974, 2.355, 13.872], [0.551, 6.074, 15.869], [1.543, 4.948, 14.778], [7.552, 0.781, 13.559], [3.429, 7.664, 20.741], [3.579, 3.446, 16.388], [4.723, 9.046, 20.682], [5.466, 8.635, 17.698], [9.714, 10.327, 15.062], [1.316, 9.394, 17.23], [8.249, 0.626, 15.158], [8.372, 2.052, 16.054], [6.187, 5.704, 17.832], [5.521, 4.228, 19.824], [6.329, 5.88, 19.552], [0.99, 9.239, 19.221], [2.609, 7.514, 19.264], [10.376, 7.491, 19.12], [10.371, 0.416, 19.07], [4.096, 0.644, 16.452]]}, "structure_after_r2SCAN": {"cell_angstrom": [10.5, 10.5, 30.0], "elements": "O O O Si O O Si O O Si Si Si O O Si Si O Si O Si O Si Si Si O O Si O Si O O O Si Si O O Si O O Si O O Si O O O O O O O O O O Si O Si Si O O Si O O O O O O O O Si O O O O Hf Hf O O O O O O O O Hf Hf O O Hf O O O Hf O O O O Hf Hf O O O O Hf O Hf O O O Hf O Hf Hf O O O O O Hf Hf Hf O O O Hf Hf O O Hf O Hf O O O Hf O Hf O O O O Hf O Hf O V O V O Zr O O O V O O V O O O O O V O O O V Zr O O O O", "tags": "011011110011110001000010000011011101011110111101000011001110011110001010212112212221211212111111112222111222212212111221122122111222221121122211111111111111111111111111111", "positions_angstrom": [[9.99, 1.163, 5.406], [6.482, 1.052, 11.118], [2.25, 10.169, 14.276], [6.334, 0.602, 7.196], [10.155, 8.477, 9.374], [7.364, 4.734, 12.804], [5.917, 4.226, 13.271], [0.571, 9.802, 11.284], [8.33, 4.993, 7.899], [7.31, 4.896, 9.163], [0.223, 1.726, 9.276], [4.435, 8.488, 9.948], [8.191, 9.503, 10.81], [0.083, 2.922, 10.334], [10.016, 8.405, 7.787], [2.273, 7.023, 7.016], [2.165, 5.665, 6.118], [8.038, 4.909, 11.38], [5.89, 4.426, 8.482], [10.462, 2.546, 6.195], [2.137, 4.033, 8.187], [7.879, 7.685, 5.973], [3.824, 5.991, 11.717], [8.198, 4.75, 6.282], [9.816, 9.944, 7.286], [5.176, 10.099, 6.644], [4.969, 8.501, 6.866], [7.59, 0.715, 6.177], [5.994, 1.321, 12.639], [7.426, 6.063, 10.318], [8.616, 7.689, 7.41], [4.91, 5.288, 12.646], [0.338, 4.302, 11.099], [9.729, 9.717, 10.338], [2.608, 6.528, 8.541], [7.79, 3.737, 10.244], [9.007, 10.452, 5.961], [6.868, 10.03, 15.547], [3.294, 4.944, 10.572], [6.864, 10.265, 10.202], [2.778, 0.628, 11.83], [3.49, 7.952, 6.421], [3.26, 7.04, 14.397], [7.562, 3.289, 18.841], [9.567, 0.674, 9.655], [4.774, 0.502, 13.459], [8.546, 9.016, 5.209], [9.581, 5.026, 11.77], [6.987, 0.029, 8.561], [0.841, 7.789, 7.065], [8.214, 6.169, 5.439], [1.482, 3.083, 5.834], [4.435, 7.16, 10.818], [3.09, 0.731, 13.415], [6.249, 7.796, 6.128], [5.566, 3.624, 7.083], [2.281, 5.181, 9.333], [4.41, 8.185, 14.495], [1.63, 0.922, 9.479], [2.477, 4.132, 6.602], [10.492, 2.224, 7.778], [5.484, 2.834, 12.608], [5.591, 9.374, 10.595], [2.979, 9.226, 10.014], [2.853, 6.651, 12.845], [5.664, 2.043, 7.396], [4.088, 3.887, 6.455], [4.992, 8.235, 8.455], [2.003, 10.356, 10.659], [6.736, 4.058, 6.035], [0.843, 5.379, 10.016], [9.41, 3.754, 5.852], [3.073, 0.441, 22.762], [8.58, 0.485, 20.627], [1.66, 5.698, 23.247], [1.929, 7.524, 15.132], [1.832, 9.018, 21.151], [8.281, 2.199, 24.726], [8.283, 9.195, 24.727], [1.875, 0.25, 19.287], [0.545, 0.448, 22.961], [5.796, 3.95, 22.962], [0.223, 9.199, 24.773], [4.83, 4.579, 16.326], [9.577, 0.448, 24.354], [0.021, 2.505, 14.008], [9.559, 4.605, 18.849], [1.661, 9.198, 23.247], [5.987, 4.082, 14.872], [8.282, 5.7, 24.729], [9.766, 2.331, 20.666], [8.595, 3.984, 20.578], [3.025, 2.366, 18.816], [9.627, 9.23, 20.854], [7.088, 5.558, 20.926], [5.364, 2.688, 17.475], [4.957, 9.549, 15.772], [5.945, 2.183, 19.541], [8.324, 7.442, 22.769], [3.031, 9.196, 24.72], [8.325, 0.443, 22.77], [0.223, 2.199, 24.774], [8.968, 3.396, 17.285], [4.5, 6.684, 20.074], [0.584, 5.826, 19.408], [5.797, 0.45, 22.961], [3.072, 3.945, 22.763], [0.544, 3.948, 22.959], [4.325, 7.448, 24.348], [9.738, 5.758, 21.014], [6.913, 9.199, 23.254], [1.659, 2.199, 23.246], [0.174, 2.549, 17.472], [5.471, 2.198, 24.775], [2.196, 5.908, 21.068], [9.952, 7.395, 15.228], [7.223, 2.229, 21.144], [4.324, 0.447, 24.347], [9.577, 3.947, 24.353], [0.792, 2.026, 19.273], [4.48, 2.138, 21.034], [0.546, 7.447, 22.96], [5.798, 7.45, 22.963], [3.193, 3.767, 20.662], [4.325, 3.948, 24.348], [5.471, 5.698, 24.776], [4.733, 0.513, 19.125], [5.891, 9.289, 19.321], [1.518, 4.043, 19.551], [6.911, 2.199, 23.253], [3.03, 2.196, 24.717], [3.032, 5.699, 24.718], [0.224, 5.697, 24.773], [9.577, 7.447, 24.352], [9.228, 4.918, 16.028], [8.531, 7.488, 20.644], [3.074, 7.444, 22.762], [0.813, 6.018, 17.312], [1.961, 2.111, 21.152], [8.322, 3.946, 22.77], [6.912, 5.699, 23.255], [5.471, 9.2, 24.774], [3.331, 0.493, 20.633], [7.11, 9.209, 21.111], [3.777, 2.035, 17.302], [1.421, 4.008, 12.258], [1.348, 3.352, 13.881], [6.948, 7.407, 19.289], [0.707, 9.123, 15.26], [7.161, 0.413, 19.18], [3.846, 5.813, 15.272], [2.768, 2.254, 13.91], [0.11, 5.928, 15.796], [1.16, 4.81, 14.833], [7.361, 1.183, 13.512], [2.913, 7.672, 20.709], [3.219, 3.317, 16.351], [4.224, 9.025, 20.586], [5.249, 8.78, 17.493], [9.513, 10.299, 14.77], [0.725, 9.353, 17.131], [8.067, 0.619, 15.01], [8.156, 1.89, 16.115], [5.724, 5.626, 17.795], [5.049, 4.21, 19.838], [5.833, 5.891, 19.502], [0.454, 9.262, 19.122], [2.096, 7.552, 19.222], [9.863, 7.489, 19.094], [9.869, 0.457, 19.035], [3.78, 0.57, 16.406]]}, "run_times": ["melt and quench of 2 cells with the learned potential PET-MAD, 64 runs (171 atoms): 2,370 to 6,006 s each on 4 vCPUs (AMD EPYC, Intel Xeon).", "r²SCAN relaxation, 128 runs (171 atoms): 114 to 1,258 s each on 16 vCPUs (AMD EPYC, Intel Xeon).", "HSE06 single point, 3 runs (171 atoms): 1,173 to 1,382 s each on 16 vCPUs (Intel Xeon)."]}